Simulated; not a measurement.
{"formula": "TiTa2Sn", "space_group": "Cmcm", "property": "Mössbauer parameters", "of": {"nucleus": "119Sn"}, "method": {"name": "r²SCAN", "program": "dft", "known_error": "In our tests its isomer shifts missed 27 measured ones by 0.12 mm/s on average, and its splittings were typically a quarter off, and too large for tin(II)."}, "notes": ["The parameters are for atoms at rest. Velocities are for the γ ray of 23.87 keV. The splitting has the sign of eQVzz, for the excited level's tabulated quadrupole moment Q of −132 mb (Stone, IAEA, INDC(NDS)-0833, 2021).", "The hyperfine field rests on the calculated magnetic order, leaves out its orbital and dipolar parts, and isn't given as a value. At Sb in Pd₂MnSb it was 15% too large (Phys. Rev. C 13, OSTI 7362589).", "The isomer shift is against CaSnO₃ or SnO₂, from the density at the nucleus by a straight line that is fitted to the measured shifts of 27 sites. How well it ranks similar crystals hasn't been tested.", "Spin–orbit coupling is left out, which can move the gradients at and beside Ta and Sn. In our tests it moved some heavy elements' by next to nothing, and Bi's in Bi₂Se₃ by over half.", "The gradients are those of the magnetic state, whose order, uneven filling of the orbitals or slight distortion can give a site a gradient or an asymmetry that the structure's symmetry forbids."], "caution": "The crystal's structure or ground state is in some doubt; see the notes after the results.", "values": {"sites": {"Sn": {"isomer_shift_mm_per_s": 1.69, "quadrupole_splitting_mm_per_s": -0.72, "Vzz_1e21_V_per_m2": 8.24, "asymmetry": 0.59, "Vzz_axis": "along c", "contact_hyperfine_field_T": null}}}, "structure": {"cell": {"a": 4.468, "b": 19.516, "c": 3.526}, "sites": [["Ti", "4c", 0, 0.1837, 0.25], ["Ta", "4c", 0, 0.5557, 0.25], ["Ta", "4c", 0, 0.9386, 0.25], ["Sn", "4c", 0, 0.3284, 0.25]], "relaxed_in": "r²SCAN", "starting_structure": "a calculated one from the Alexandria database"}, "ground_state": {"method": "r²SCAN", "program": "dft", "energy_above_hull_meV_per_atom": 62, "magnetic_order": "antiferromagnetic"}, "notes_on_the_results": {"notes": ["At Sn the calculation gives a contact hyperfine field of size 5.8 T.", "By Löwdin's projections, Sn's valence shell holds 1.39 s and 3.25 p electrons, of which the p orbital along the axis of Vzz holds 0.98 electrons, and the two across it 1.13 each on average. These counts move charge from anions to cations, so they compare only between sites with like neighbours, and to about 0.03 electron. In our tests an imbalance of under 0.2 electron followed the gradient poorly. In a few test crystals an s electron was worth about +3.6 mm/s of shift, and a p electron −0.4.", "The remaining notes are on the crystal's structure and ground state.", "DFT often gives a metal weak moments that the real one lacks, so this one's may not be real.", "In its magnetic order, a distortion strains the crystal by up to 0.3% and shifts atoms by up to 0.03 Å, which is averaged out in the structure that is given."]}, "run_times": {"this_property": ["r²SCAN single point with electric field gradients, 2 runs (16 atoms, spin-polarised): 1.9 min (324 k-points) and 4.3 min (660 k-points) on 16 vCPUs (AMD EPYC).", "r²SCAN single point (16 atoms, 384 k-points, spin-polarised): 3.9 min on 16 vCPUs (AMD EPYC).", "Together these used 2.7 vCPU-hours."]}}